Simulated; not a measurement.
{"formula": "Ti5Ir6Zn", "space_group": "Immm", "property": "electric field gradients and quadrupole couplings", "method": {"name": "r²SCAN", "program": "dft", "known_error": "These runs use's own PAW data, which differ from the ground state's."}, "notes": ["The gradients are for atoms at rest. Vzz is the tensor's principal value of largest size. A coupling is the size of eQVzz/h, for the isotope's tabulated quadrupole moment Q (Stone, IAEA, INDC(NDS)-0833, 2021). A site's number counts its element's sites in the structure's order.", "Spin–orbit coupling is left out, which can move the gradients at and beside Ir. In our tests it moved some heavy elements' by next to nothing, and Bi's in Bi₂Se₃ by over half."], "caution": "Some of these results are doubtful; see the notes after them.", "values": {"sites": {"Ti1": {"Vzz_1e21_V_per_m2": -1.51, "asymmetry": 0.33, "isotope": "49Ti", "quadrupole_coupling_size_MHz": 9.02, "highest_NQR_line_MHz": 1.91}, "Ti2": {"Vzz_1e21_V_per_m2": -0.98, "asymmetry": 0.56, "isotope": "49Ti", "quadrupole_coupling_size_MHz": 5.87, "highest_NQR_line_MHz": 1.22}, "Ti3": {"Vzz_1e21_V_per_m2": 0.72, "asymmetry": 0.97, "isotope": "49Ti", "quadrupole_coupling_size_MHz": 4.28, "highest_NQR_line_MHz": 0.824}, "Ir1": {"Vzz_1e21_V_per_m2": 9.43, "asymmetry": 0.1, "Vzz_axis": "along b", "isotope": "191Ir", "quadrupole_coupling_size_MHz": 186, "highest_NQR_line_MHz": 93.2}, "Ir2": {"Vzz_1e21_V_per_m2": 13.4, "asymmetry": 0.12, "Vzz_axis": "along b", "isotope": "191Ir", "quadrupole_coupling_size_MHz": 263, "highest_NQR_line_MHz": 132}, "Zn": {"Vzz_1e21_V_per_m2": -0.69, "asymmetry": 0.46, "isotope": "67Zn", "quadrupole_coupling_size_MHz": 2.05, "highest_NQR_line_MHz": 0.592}}}, "structure": {"cell": {"a": 4.148, "b": 6.809, "c": 12.435}, "sites": [["Ti", "2a", 0, 0, 0], ["Ti", "4i", 0, 0, 0.3353], ["Ti", "4j", 0.5, 0, 0.1627], ["Ir", "4h", 0, 0.2462, 0.5], ["Ir", "8l", 0, 0.2536, 0.1681], ["Zn", "2d", 0.5, 0, 0.5]], "relaxed_in": "r²SCAN", "starting_structure": "a calculated one from the Alexandria database"}, "ground_state": {"method": "r²SCAN", "program": "dft", "energy_above_hull_meV_per_atom": 24, "magnetic_order": "none"}, "notes_on_the_results": {"notes": ["By Löwdin's projections in the DFT code, Ir1's d orbitals hold 8.08 electrons, and dxy + dx²−y² − (dxz + dyz)/2 − dz² is −0.09, with z along the axis of Vzz; Ir2's d orbitals hold 8.04 electrons, and dxy + dx²−y² − (dxz + dyz)/2 − dz² is −0.08, with z along the axis of Vzz. These counts move charge from anions to cations, so they compare only between sites with like neighbours, and to about 0.03 electron. A positive imbalance makes Vzz more positive, but uneven p orbitals, which aren't counted, often outweigh it.", "The gradient at Ir1 and Ir2 is less sure than the known error says.", "At Ti1, Ti2, Ti3 and Zn, a coarser mesh of k-points may change the gradient by up to a quarter, or by 0.04 × 10²¹ V/m² where it is small.", "Where the asymmetry is near 1, Vzz's sign and axis say little."]}, "run_times": {"this_property": ["r²SCAN single point with electric field gradients (12 atoms, 1,080 k-points): 61 s on 4 vCPUs (Intel Xeon).", "r²SCAN single point with electric field gradients on a coarser k-mesh as a check (12 atoms, 480 k-points): 60 s on 4 vCPUs (Intel Xeon).", "r²SCAN single point (12 atoms, 480 k-points): 42 s on 4 vCPUs (AMD EPYC).", "Together these used 11 vCPU-minutes."]}}